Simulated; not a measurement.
{"formula": "Sr5CaSb4", "space_group": "C2/m", "property": "spin–orbit splittings at the band edges", "method": {"name": "r²SCAN with spin–orbit coupling", "program": "dft", "known_error": "In our tests on 11 semiconductors with no atom heavier than tellurium, r²SCAN's split-off energies were typically 5% under the measured ones (in Carrier and Wei, arXiv:cond-mat/0403409), while its gaps are usually too narrow, and its spin splittings have had only one test against measurement (Sakano et al., arXiv:1205.3005)."}, "notes": ["The bands, and so the gap, were made self-consistent with spin–orbit coupling, with no atom moved.", "The crystal has an inversion, which with time reversal keeps every level twofold, so no band's spins are split.", "Coordinates of k are in the reciprocal axes of the conventional cell."], "caution": "The crystal's structure or ground state is in some doubt; see the notes after the results.", "structure": {"cell": {"a": 17.599, "b": 5.272, "c": 8.155, "beta": 91.76}, "sites": [["Sr", "2a", 0, 0, 0], ["Sr", "4i", 0.3386, 0, -0.0079], ["Sr", "4i", 0.3429, 0, 0.5171], ["Ca", "2c", 0, 0, 0.5], ["Sb", "4i", 0.1892, 0, 0.2478], ["Sb", "4i", 0.4807, 0, 0.2565]], "relaxed_in": "r²SCAN+rVV10", "starting_structure": "a calculated one from the Alexandria database"}, "values": {"r²SCAN_gap_without_the_coupling_eV": 0.24, "r²SCAN_gap_with_the_coupling_eV": 0.22, "valence_top_at": "Γ", "conduction_bottom_at": "near k = (0.99, 0.36, 0)", "valence_spin_splitting_meV": 0, "valence_spin_splitting_coefficient_α_eV_Å": 0, "conduction_spin_splitting_meV": 0, "conduction_spin_splitting_coefficient_α_eV_Å": 0}, "ground_state": {"method": "r²SCAN+rVV10", "program": "dft", "energy_above_hull_meV_per_atom": 94, "magnetic_order": "none"}, "notes_on_the_results": {"notes": ["Without the coupling, neither edge is a threefold level that lies clear of the other bands, so no split-off energy is given.", "The remaining notes are on the crystal's structure and ground state.", "In r²SCAN+rVV10, a gap as narrow as this crystal's is often half the real one, or less."]}, "run_times": {"this_property": ["r²SCAN single point, 2 runs (10 atoms): 10 s (24 k-points) and 22 s (135 k-points) on 4 vCPUs (AMD EPYC).", "r²SCAN single point with band energies (10 atoms, 72 k-points, bands at 112 k-points): 15 s on 16 vCPUs (Intel Xeon).", "r²SCAN single point with band energies (10 atoms, 72 k-points, bands at 32 k-points): 24 s on 4 vCPUs (AMD EPYC).", "r²SCAN+SOC single point with band energies (10 atoms, 50 k-points, with a search for the band edges over many further k-points): 20 s on 16 vCPUs (AMD EPYC).", "Together these used 13 vCPU-minutes."]}}